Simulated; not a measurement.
{"formula": "LiAgHgI4", "space_group": "I-4", "property": "orbital make-up of the electronic states", "method": {"name": "r²SCAN+rVV10, with Löwdin's projections of the states", "program": "our DFT code", "known_error": "In our tests on 61 crystals, our DFT code and VASP agreed within 0.05 eV on a centre and 1 point on a share nine times in ten, but another choice of orbitals often changes a share by 10 to 60% of itself, and typically moves a centre by 0.1 eV, or by 0.3 for an early metal's d and 0.7 for a metal's p."}, "notes": ["Our DFT code projects the states on free atoms' orbitals, made orthogonal by Löwdin's method, and our own script averages over energy, so counts and shares are approximate.", "A shell's centre is the mean energy of the middle 80% of its filled states, over all its element's atoms, and its marks are the means around their 10% and 90% points. Its count includes its share of the bonds, so a formally empty shell has one too.", "Energies are from the valence-band top, and states are counted down to −12 eV, or −17 for Hg 5d and I 5p. A shell may have gaps between its marks, so its centre is a mean and needn't be a level. Weight in a distant band can pull a mark far out, and the centre too.", "The shares of the highest filled and the lowest empty state are means over any states that are degenerate with them. Those within 0.3 eV can differ, since a flatter band nearby can outweigh that state.", "These states are calculated without spin–orbit coupling, which would split Hg 5d and I 5p.", "The remaining notes are on the crystal's structure and ground state.", "r²SCAN+rVV10 puts Cu's and Ag's filled d levels too high, so such a compound's gap is typically 1 to 2 eV too narrow, and can close.", "With spin–orbit coupling a gap in r²SCAN+rVV10 is usually too narrow, so it needn't be nearer the real one than the gap without."], "caution": "Some of these results are doubtful; see the notes after them.", "values": {"filled_shells": {"Ag 4d": {"electrons_per_atom": 9.9, "centre_eV": -2.61, "lower_mark_eV": -3.3, "upper_mark_eV": -0.8}, "Hg 5d": {"electrons_per_atom": 10.0, "centre_eV": -6.31, "lower_mark_eV": -6.4, "upper_mark_eV": -5.6}, "I 5p": {"electrons_per_atom": 5.5, "centre_eV": -1.79, "lower_mark_eV": -3.7, "upper_mark_eV": -0.4}}, "shares_within_0.3_eV_of_the_valence_band_top_percent": {"I 5p": 80, "Ag 4d": 17, "Hg 5d": 2, "the rest": 2}, "shares_within_0.3_eV_of_the_conduction_band_bottom_percent": {"I 5p": 40, "the rest": 59}, "shares_of_the_highest_filled_state_percent": {"I 5p": 83, "Ag 4d": 14, "Hg 5d": 2, "the rest": 1}, "shares_of_the_lowest_empty_state_percent": {"I 5p": 33, "the rest": 67}}, "structure": {"cell": {"a": 6.282, "c": 12.723}, "sites": [["Li", "2a", 0, 0, 0], ["Ag", "2c", 0, 0.5, 0.25], ["Hg", "2b", 0, 0, 0.5], ["I", "8g", 0.2256, 0.263, 0.8685]], "relaxed_in": "r²SCAN+rVV10", "starting_structure": "a calculated one, made by putting other elements into a structure from the Materials Project or the Crystallography Open Database and relaxing it with the learned potential PET-OMat"}, "ground_state": {"method": "r²SCAN+rVV10", "program": "our DFT code", "energy_above_hull_meV_per_atom": 9, "magnetic_order": "none"}, "notes_on_the_results": {"notes": ["The rest of the states lies in shells that aren't named, such as most elements' outer s, or in no orbital, as between the atoms. At the conduction-band bottom it is so large that the named shells are a poor description. Most metals' empty p shells aren't projected on, so their neighbours' counts and shares take in part of that weight."]}, "run_times": {"this_property": ["Our DFT code, r²SCAN+rVV10 single point with density of states (7 atoms, 5×5×5 k-mesh, 10×10×10 k-mesh for the density of states): 40 s on 16 vCPUs (Intel Xeon)."]}}